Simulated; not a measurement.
{"material": "P2₁3 CoSi(100) on I4/mmm TiAl₃(001)", "family": "joints between two conductors", "design": {"substrate": "TiAl3", "film": "CoSi", "fit": 1}, "method": "One abrupt interface between two stoichiometric slabs in vacuum, at 0 K, with the film strained to the substrate. Indices are on the axes of each space group's standard setting. Each crystal was relaxed beforehand in r²SCAN+rVV10 in VASP. The learned potential PET-MAD ranked its faces and endings, and with D3 chose the arrangement, and but for magnetic metals and some other magnets set the film's thinning and inner displacements and each slab's far face, which DFT holds as they are. r²SCAN+rVV10 in our DFT code (PAW, 480 eV, dipole correction) relaxed up to 6 Å on each side of the interface, and the same atoms of each slab alone, for up to three pairs of endings. The values are those of the pair with the highest work of separation less the cost of its two cuts, which is the potential's less what the bare slabs gain in DFT.", "check_against_measurements": {"summary": "The works were compared with published values for 30 pairs. The 6 pairs of solid elements, whose values rest on estimated surface energies, were 0.27 J/m² off (root mean square), but the 24 of a metal on a carbide, nitride or boride, mostly measured as liquid drops and then raised by 28% (the median by which the solid metals' calculated surface energies exceed their liquids' measured surface tensions), were 1.3 J/m² too high on average, and their differences hardly beat predicting none (1.15 against 1.26 J/m²). The work functions of 41 faces, nearly all of elements, were 0.31 eV off, and 0.11 eV too low on average. Works between other compounds, and the distance, are unchecked. About a fifth of the library was added after this comparison: most of its magnets, ordered alloys and semimetals, every crystal of over 24 atoms, and those with Pr, Nd or a noble gas.", "properties": {"work of separation": {"bar": "missed, with an error in a change of 1.18 J/m², against a bar of 0.45 and 1.44 for predicting no change", "least_change_taken_as_resolved": "1.45 J/m²"}, "contact potential": {"bar": "missed, with an error in a change of 0.41 eV, against a bar of 0.30 and 0.82 for predicting no change", "least_change_taken_as_resolved": "0.45 eV"}}}, "warnings": ["Nothing tests how far the two crystals would react in time, or whether this interface could be grown. Other faces, endings or oxygen contents can give very different values."], "substrate": {"formula": "TiAl3", "space_group": "I4/mmm", "lattice_lengths_A": [3.816, 3.816, 8.548], "face": "(001)", "cells_in_the_ending": 1, "outer_planes_before_relaxing": "TiAl, Al₂ at 2.1 Å", "on_the_relaxed_bare_face": "each element's outermost atom lies at a depth of 0.0 Å for Al and 0.1 Å for Ti", "bare_work_function_eV": 4.35}, "film": {"formula": "CoSi", "space_group": "P2_13", "lattice_lengths_A": [4.376, 4.376, 4.376], "face": "(100)", "cells_in_the_ending": 1, "outer_planes_before_relaxing": "CoSi, CoSi at 0.9 Å, CoSi at 2.2 Å", "on_the_relaxed_bare_face": "each element's outermost atom lies at a depth of 0.0 Å for Si and 0.0 Å for Co", "note": "The lattice lengths are the unstrained crystal's, and the bare levels the strained film's.", "bare_work_function_eV": 4.61}, "fit": "4 cells of CoSi(100) on 5 of TiAl₃(001), with [001] along [120], in 72.8 Å² and 156 atoms; the film is strained by −2.5% and −2.5% in the plane and +2.3% along its normal", "values": {"work_of_separation_J_per_m2": 3.63, "shortest_distance_across_A": 2.17, "contact_potential_eV": 0.25}, "standard_errors": {}, "definitions": {"work_of_separation_J_per_m2": "The energy to part the interface into two relaxed slabs, with the film still strained.", "shortest_distance_across_A": "The shortest distance between an atom of the substrate and one of the film.", "contact_potential_eV": "The film's work function less the substrate's, on the bare faces that join."}, "search": ["the learned potential PET-MAD, with D3's dispersion, relaxed 32 placings of 2 pairs of endings, and has a work of separation of 3.77 J/m² for this one", "TiAl₃ ends, before relaxing and in one cell of its face, in TiAl, Al₂ at 2.1 Å", "CoSi ends, before relaxing and in one cell of its face, in CoSi, CoSi at 0.9 Å, CoSi at 2.2 Å", "CoSi is chiral, and the search may have laid it in either hand"], "other_endings": ["in the same DFT with TiAl₃ ending in Al₂, TiAl at 2.1 Å, which ranks 0.59 J/m² behind: contact potential +0.37 eV and work of separation 3.01 J/m², with a bare work function of 4.23 eV for TiAl₃ and Co–Al nearest across (its joined cell's furthest atom, of Al, moved 0.32 Å)"], "bonding": "shortest distance across 2.17 Å (Co–Ti, the film's atom first); contacts within 1.17 times their covalent radii and 0.7 Å of both atoms' shortest: Co–Ti 11.0 per nm² at 2.17–3.10 Å, Co–Al 8.2 per nm² at 2.32–2.68 Å, Si–Ti 9.6 per nm² at 2.37–2.88 Å, Si–Al 6.9 per nm² at 2.43–2.67 Å", "structure": {"cell_A": [[3.816, 7.631, 0.0], [-7.631, 3.816, 0.0], [0.0, 0.0, 38.4]], "symbols": "Al Al Ti Al Al Al Ti Al Al Al Ti Al Al Al Ti Al Al Al Ti Al Al Al Ti Al Al Al Ti Al Al Al Ti Al Al Al Ti Al Al Al Ti Al Al Al Ti Al Al Al Ti Al Al Al Ti Al Al Al Ti Al Al Al Ti Al Co Si Si Co Co Si Si Co Co Si Si Co Co Si Si Co Co Si Si Co Co Si Si Co Co Si Si Co Co Si Si Co Co Si Si Co Co Si Si Co Co Si Si Co Co Si Si Co Co Si Si Co Co Si Si Co Co Si Si Co Co Si Si Co Co Si Si Co Co Si Si Co Co Si Si Co Co Si Si Co Co Si Si Co Co Si Si Co Co Si Si Co Co Si Si Co", "substrate_atoms": 60, "positions_from_the_learned_potential_A": [[-1.91, 7.63, 6.95], [0.0, 5.72, 6.95], [0.0, 7.63, 8.99], [-1.91, 5.72, 9.05], [-0.0, 5.72, 11.14], [-1.91, 7.63, 11.14], [-1.92, 5.72, 13.27], [-0.01, 7.62, 13.25], [-1.91, 7.62, 15.45], [-0.07, 5.73, 15.36], [-3.79, 3.72, 17.38], [-1.89, 5.7, 17.83], [-5.73, 3.82, 6.95], [-3.82, 1.91, 6.95], [-3.81, 3.81, 8.99], [-1.91, 9.54, 9.05], [-0.0, 9.54, 11.14], [-5.72, 3.82, 11.14], [-1.91, 9.53, 13.26], [-3.82, 3.82, 13.26], [-5.72, 3.8, 15.37], [-0.05, 9.52, 15.33], [-3.9, 7.7, 17.52], [-1.91, 9.56, 17.73], [1.91, 3.82, 6.95], [-3.82, 5.72, 6.95], [-3.81, 7.63, 8.99], [-5.72, 5.72, 9.05], [-3.82, 5.72, 11.14], [1.91, 3.82, 11.14], [-5.72, 5.74, 13.26], [-3.81, 7.64, 13.29], [1.88, 3.81, 15.38], [-3.8, 5.72, 15.4], [3.73, 7.62, 17.66], [-5.67, 5.62, 17.44], [1.91, 7.63, 6.95], [-3.82, 9.54, 6.95], [-3.81, 11.45, 8.99], [1.91, 5.72, 9.05], [-3.82, 9.54, 11.14], [1.91, 7.63, 11.14], [1.91, 5.72, 13.26], [-7.62, 3.81, 13.25], [1.91, 7.61, 15.33], [-3.77, 9.56, 15.41], [0.04, 3.72, 17.63], [1.76, 5.74, 17.23], [-1.91, 3.82, 6.95], [0.0, 1.91, 6.95], [0.0, 3.81, 8.99], [-1.91, 1.91, 9.05], [-0.0, 1.91, 11.14], [-1.91, 3.82, 11.14], [-1.9, 1.9, 13.25], [-0.0, 3.82, 13.25], [-1.89, 3.86, 15.36], [0.05, 1.9, 15.36], [0.07, 7.76, 17.49], [-1.87, 1.93, 17.13], [1.98, 7.44, 31.38], [-3.38, 11.03, 31.45], [-0.93, 1.73, 30.76], [-4.34, 9.15, 30.51], [3.48, 7.67, 29.23], [-2.59, 9.75, 29.25], [2.53, 5.72, 28.41], [-5.52, 4.01, 28.33], [1.95, 7.43, 27.05], [-3.43, 11.08, 27.01], [-0.93, 1.76, 26.18], [-4.32, 9.18, 26.13], [3.48, 7.67, 24.83], [-2.6, 9.75, 24.78], [2.53, 5.71, 23.96], [-5.52, 4.02, 23.91], [1.96, 7.42, 22.63], [-3.42, 11.09, 22.57], [-0.94, 1.76, 21.72], [-4.33, 9.19, 21.75], [3.44, 7.67, 20.44], [-2.63, 9.78, 20.32], [2.57, 5.75, 19.5], [-5.53, 4.0, 19.42], [0.07, 3.62, 31.38], [-5.29, 7.21, 31.45], [0.98, 5.55, 30.76], [-6.25, 5.34, 30.51], [1.57, 3.86, 29.23], [-4.5, 5.94, 29.25], [0.62, 1.9, 28.41], [-3.61, 7.82, 28.33], [0.04, 3.62, 27.05], [-5.34, 7.26, 27.01], [0.98, 5.58, 26.18], [-6.23, 5.37, 26.13], [1.57, 3.86, 24.83], [-4.5, 5.94, 24.78], [0.63, 1.9, 23.95], [-3.61, 7.83, 23.93], [0.06, 3.61, 22.61], [-5.32, 7.26, 22.53], [0.98, 5.59, 21.68], [-6.22, 5.37, 21.67], [1.54, 3.86, 20.37], [-4.55, 5.91, 20.18], [0.54, 1.9, 19.5], [-3.6, 7.82, 19.69], [-1.84, 9.35, 31.38], [0.43, 9.12, 31.45], [-4.75, 3.64, 30.76], [-0.53, 7.24, 30.51], [-0.34, 9.58, 29.23], [1.23, 7.84, 29.25], [-1.28, 7.62, 28.41], [-1.7, 2.1, 28.33], [-1.86, 9.34, 27.05], [0.39, 9.17, 27.01], [-4.74, 3.67, 26.18], [-0.51, 7.28, 26.13], [-0.34, 9.58, 24.83], [1.22, 7.84, 24.78], [-1.27, 7.62, 23.96], [-1.69, 2.1, 23.91], [-1.85, 9.35, 22.64], [0.4, 9.16, 22.54], [-4.75, 3.67, 21.72], [-0.48, 7.28, 21.68], [-0.37, 9.56, 20.38], [1.18, 7.81, 20.12], [-1.37, 7.64, 19.53], [-1.74, 2.1, 19.43], [-3.74, 5.53, 31.38], [-1.48, 5.3, 31.45], [-2.84, 7.46, 30.76], [-2.43, 3.43, 30.51], [-2.25, 5.77, 29.23], [-0.68, 4.03, 29.25], [-3.19, 3.81, 28.41], [0.2, 5.92, 28.33], [-3.77, 5.52, 27.05], [-1.52, 5.35, 27.01], [-2.84, 7.48, 26.18], [-2.42, 3.46, 26.13], [-2.25, 5.76, 24.83], [-0.69, 4.03, 24.78], [-3.19, 3.8, 23.97], [0.21, 5.92, 23.9], [-3.77, 5.5, 22.65], [-1.5, 5.35, 22.58], [-2.81, 7.48, 21.83], [-2.4, 3.46, 21.73], [-2.27, 5.78, 20.5], [-0.71, 4.01, 20.25], [-3.17, 3.88, 19.67], [0.17, 5.89, 19.39]], "relaxed_positions_A": [[-1.91, 7.63, 6.95], [0.0, 5.72, 6.95], [0.0, 7.63, 8.99], [-1.91, 5.72, 9.05], [-0.0, 5.72, 11.14], [-1.91, 7.63, 11.14], [-1.92, 5.72, 13.28], [-0.02, 7.62, 13.25], [-1.92, 7.62, 15.44], [-0.06, 5.74, 15.36], [-3.82, 3.68, 17.41], [-1.92, 5.69, 17.91], [-5.73, 3.82, 6.95], [-3.82, 1.91, 6.95], [-3.81, 3.81, 8.99], [-1.91, 9.54, 9.05], [-0.0, 9.54, 11.14], [-5.72, 3.82, 11.14], [-1.91, 9.53, 13.27], [-3.82, 3.81, 13.26], [-5.73, 3.8, 15.37], [-0.05, 9.52, 15.33], [-3.9, 7.69, 17.54], [-1.94, 9.55, 17.8], [1.91, 3.82, 6.95], [-3.82, 5.72, 6.95], [-3.81, 7.63, 8.99], [-5.72, 5.72, 9.05], [-3.82, 5.72, 11.14], [1.91, 3.82, 11.14], [-5.73, 5.74, 13.26], [-3.82, 7.63, 13.28], [1.88, 3.81, 15.38], [-3.81, 5.72, 15.39], [3.72, 7.62, 17.69], [-5.67, 5.6, 17.45], [1.91, 7.63, 6.95], [-3.82, 9.54, 6.95], [-3.81, 11.45, 8.99], [1.91, 5.72, 9.05], [-3.82, 9.54, 11.14], [1.91, 7.63, 11.14], [1.91, 5.72, 13.25], [-7.62, 3.81, 13.26], [1.91, 7.61, 15.32], [-3.78, 9.56, 15.39], [0.05, 3.73, 17.68], [1.75, 5.75, 17.23], [-1.91, 3.82, 6.95], [0.0, 1.91, 6.95], [0.0, 3.81, 8.99], [-1.91, 1.91, 9.05], [-0.0, 1.91, 11.14], [-1.91, 3.82, 11.14], [-1.91, 1.9, 13.24], [-0.01, 3.83, 13.25], [-1.9, 3.85, 15.35], [0.04, 1.89, 15.34], [0.07, 7.78, 17.51], [-1.86, 1.93, 17.12], [2.0, 7.44, 31.44], [-3.37, 11.03, 31.51], [-0.91, 1.74, 30.82], [-4.32, 9.15, 30.58], [3.49, 7.68, 29.29], [-2.57, 9.75, 29.31], [2.55, 5.72, 28.47], [-5.5, 4.01, 28.39], [1.97, 7.43, 27.12], [-3.41, 11.08, 27.07], [-0.91, 1.76, 26.25], [-4.31, 9.19, 26.2], [3.49, 7.67, 24.89], [-2.58, 9.76, 24.84], [2.55, 5.71, 24.02], [-5.5, 4.02, 23.95], [1.97, 7.42, 22.66], [-3.41, 11.09, 22.61], [-0.92, 1.76, 21.76], [-4.33, 9.19, 21.75], [3.44, 7.68, 20.45], [-2.61, 9.8, 20.37], [2.57, 5.77, 19.52], [-5.49, 4.0, 19.45], [0.09, 3.63, 31.44], [-5.27, 7.21, 31.51], [0.99, 5.55, 30.82], [-6.23, 5.34, 30.58], [1.58, 3.86, 29.29], [-4.48, 5.94, 29.31], [0.64, 1.9, 28.47], [-3.6, 7.83, 28.39], [0.06, 3.62, 27.12], [-5.32, 7.26, 27.07], [1.0, 5.58, 26.25], [-6.22, 5.37, 26.2], [1.58, 3.86, 24.89], [-4.49, 5.94, 24.84], [0.65, 1.9, 24.01], [-3.59, 7.83, 23.98], [0.07, 3.61, 22.64], [-5.31, 7.26, 22.57], [0.98, 5.58, 21.73], [-6.21, 5.37, 21.69], [1.57, 3.87, 20.37], [-4.52, 5.92, 20.2], [0.57, 1.9, 19.52], [-3.59, 7.85, 19.68], [-1.82, 9.35, 31.44], [0.45, 9.12, 31.51], [-4.73, 3.64, 30.82], [-0.51, 7.25, 30.58], [-0.32, 9.58, 29.29], [1.24, 7.85, 29.31], [-1.27, 7.63, 28.47], [-1.69, 2.1, 28.39], [-1.85, 9.34, 27.12], [0.4, 9.17, 27.07], [-4.73, 3.67, 26.25], [-0.49, 7.28, 26.2], [-0.32, 9.58, 24.89], [1.24, 7.85, 24.84], [-1.25, 7.63, 24.02], [-1.67, 2.11, 23.95], [-1.84, 9.36, 22.67], [0.42, 9.17, 22.58], [-4.73, 3.67, 21.75], [-0.46, 7.28, 21.72], [-0.34, 9.57, 20.38], [1.19, 7.81, 20.15], [-1.36, 7.66, 19.59], [-1.73, 2.11, 19.42], [-3.73, 5.54, 31.44], [-1.46, 5.3, 31.51], [-2.82, 7.46, 30.82], [-2.42, 3.43, 30.58], [-2.23, 5.77, 29.29], [-0.66, 4.03, 29.31], [-3.17, 3.81, 28.47], [0.22, 5.92, 28.39], [-3.75, 5.53, 27.12], [-1.5, 5.35, 27.07], [-2.82, 7.49, 26.25], [-2.4, 3.46, 26.2], [-2.23, 5.77, 24.89], [-0.67, 4.03, 24.84], [-3.17, 3.8, 24.02], [0.24, 5.93, 23.96], [-3.76, 5.51, 22.68], [-1.48, 5.35, 22.63], [-2.81, 7.49, 21.87], [-2.38, 3.46, 21.75], [-2.26, 5.8, 20.53], [-0.69, 4.01, 20.28], [-3.15, 3.91, 19.68], [0.16, 5.9, 19.39]], "largest_force_eV_per_A": 0.055}, "run_times": ["structure search with the learned potential PET-MAD and D3 (156 atoms): 348 s on 16 vCPUs (AMD EPYC).", "r²SCAN+rVV10 relaxation of a slab in our DFT code, 5 runs (60 to 156 atoms): 20 to 340 s each on 16 vCPUs (AMD EPYC, Intel Xeon).", "r²SCAN+rVV10 single point of a slab in our DFT code, 5 runs (60 to 156 atoms): 22 to 309 s each on 16 vCPUs (AMD EPYC)."]}